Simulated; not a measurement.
{"formula": "SrTiO3", "space_group": "P4mm", "property": "point defect", "of": {"defect": "Ti vacancy"}, "method": {"name": "r²SCAN supercell at one k-point, searched from several starting structures in PBEsol, corrected for its size, and set against HSE06's band edges", "program": "VASP 6.6.1, with our DFT code for the band edges and the permittivity, and pydefect 0.10.1 for the correction", "known_error": "This sort of defect wasn't checked systematically, but donors' levels deeper than 0.1 eV were 0.4 eV from measured ones on average, and anion vacancies' 0.6 eV; formation energies were 0.5 eV off for Schottky and Frenkel pairs, nearly all in halides, and a like calculation of neutral oxygen vacancies was 0.8 eV off."}, "notes": ["Charges from +2 to −4 were calculated, in a supercell of 60 atoms whose images lie 9.6 Å apart. There, at one mean-value k-point, away from Γ, VASP relaxed 47 defect structures with PBEsol, and then, with r²SCAN, the best at each charge that the defect held. A relaxation stops, often at its first step in the second functional, once it is predicted to gain under 4 meV more in the first or 8 meV in the second, and that gain is counted. One that runs out of steps may have up to 50 meV left. The size correction (after Kumagai and Oba) uses a static permittivity taken as 109 to over 200 by axis. In our DFT code's perturbation theory with r²SCAN a polar vibration is imaginary, at 51i cm⁻¹, so the crystal has no static permittivity of its own, and that vibration is taken as real and very soft.", "At a charge of −2 or above, the vacancy's holes can bond the anions around it in many ways. So further starting structures brought those anions together, or moved one towards the empty site. The most promising new structures, if any, were also relaxed in r²SCAN, and count where it finds them clearly lower. A still lower one isn't ruled out.", "Only the nearest neighbours are listed, so longer bonds may be left out. In such a compound of Ti, HSE06's gap may be too wide as well as too narrow, and the levels' depths err with it. The edges' error also passes into the formation energies of charged states, and of those with a shallow or localised carrier.", "The remaining notes are on the crystal's structure and ground state.", "The gap in r²SCAN is typically 20 to 30% too narrow, by our tests."], "caution": "Some of these results are doubtful; see the notes after them.", "values": {"host_band_gap_eV": 3.36, "stable_charges": [2, 1, -4], "further_charges_may_be_stable": true, "transition_levels": [{"charges": "+2/+1", "above_valence_band_eV": 0.83, "below_conduction_band_eV": 2.53}, {"charges": "+1/-4", "above_valence_band_eV": 1.01, "below_conduction_band_eV": 2.35}], "formation_energy_with_fermi_level_at_valence_band_top_eV": {"+2": 3.46, "+1": 4.3, "0": 5.32, "-1": 6.6, "-2": 8.18, "-4": 9.33}, "formation_energy_with_fermi_level_in_mid_gap_eV": 2.62, "growth_for_these_energies": {"favours_the_defect": "most", "chemical_potentials_from_elements_at_0_K_eV": {"Ti": -8.85}, "in_equilibrium_with": ["O₂ gas at 1000 K and 1 bar", "solid Sr₄Ti₃O₁₀ from the Materials Project"]}, "opposite_growth": {"chemical_potentials_from_elements_at_0_K_eV": {"Ti": -0.28}, "in_equilibrium_with": ["solid Sr₄Ti₃O₁₀ from the Materials Project", "solid Ti₂O from the Materials Project"], "adds_to_formation_energy_eV": 8.58}, "unpaired_electrons": {"+2": 0, "+1": 1, "-4": 0}, "capture_of_a_carrier": {"charge_before": 1, "captures": "electron", "zero_phonon_line_eV": 2.34, "relaxation_energy_eV": 1.13, "mean_phonon_energy_meV": 95, "huang_rhys_factor": 12.0, "classical_barrier_to_nonradiative_capture_eV": 0.32, "emission_peak_if_radiative_eV": 1.21, "emission_width_at_300_K_eV": 0.79}}, "structure": {"cell": {"a": 3.904, "c": 3.922}, "sites": [["Sr", "1a", 0, 0, 0], ["Ti", "1b", 0.5, 0.5, 0.4965], ["O", "1b", 0.5, 0.5, 0.0161], ["O", "2c", 0.5, 0, 0.516]], "relaxed_in": "r²SCAN", "starting_structure": "a calculated one from the Open Quantum Materials Database"}, "ground_state": {"method": "r²SCAN", "program": "our DFT code", "energy_above_hull_meV_per_atom": 0, "magnetic_order": "none"}, "notes_on_the_results": {"notes": ["By its imaginary polar vibration the perfect crystal would distort at 0 K, and these numbers are for the undistorted form.", "Aligned by the mean electrostatic potential, HSE06's valence-band top lies 0.70 eV below r²SCAN's, and its conduction-band bottom 0.41 eV above r²SCAN's, whose gap is 2.25 eV with the supercell's settings. Unless it is said below, a deep level stays put while those edges move, so its depth changes by that edge's shift.", "The level (+1/−4) takes more than one electron at once (negative U), and there the charge 0 lies 0.01 eV higher, −1 lies 0.29 eV higher, −2 lies 0.86 eV higher and −3 lies 0.56 eV higher with its hole self-trapped (and its self-interaction taken out).", "At a charge of −4, its 6 nearest O (at first 1.88 to 2.04 Å away) move about 0.2 Å outwards. At a charge of +1, with one unpaired electron and 83% of the atoms' spin on three O, one O atom nearby moves 1.6 Å, and then has 2 O at 1.36 Å. At a charge of +2, one O atom nearby moves 1.9 Å, into the empty site, and then has 2 O at 1.40 to 1.54 Å, while one other O atom moves 1.4 Å, and 4 atoms have between them formed 3 O–O bonds of 1.40 to 1.54 Å.", "At a charge of +1 the defect can capture an electron from the conduction-band bottom, which frees 2.34 eV. The atoms then move, by 2.2 amu^½ Å in mass-weighted distance, and give 1.13 eV to phonons, so the emission peaks at 1.21 eV. Of that relaxation, 0.39 eV is the correction for the cell's size, mostly for the ions' polarisation beyond it. The motion and its forces are only those within the cell. By the forces that set off that motion, the phonons' mean energy is 95 meV, and so the Huang–Rhys factor is 12. That makes the band 0.77 eV wide at half its height in the cold, and 0.79 eV at 300 K. The two states' parabolas cross 0.32 eV up, which is the classical barrier to capture without light. Any error in HSE06's gap passes into these energies. This capture is at the level (+1/0), 1.02 eV above the valence-band top and 2.34 eV below the conduction-band bottom. That isn't among the levels above, since the state at a charge of 0 misses being stable by 0.01 eV where it comes nearest. In that state, one O atom nearby moves 1.6 Å, and then has 2 O at 1.46 Å. Stiff modes rule the phonons' mean energy, so the Huang–Rhys factor is a lower bound. In our tests in GaN, this method's emission peaks were 0.15 to 0.9 eV too low.", "With the Fermi level at the valence-band top, the formation energy is 8.89 eV at a charge of −3. By these runs that charge is never stable.", "O₂ is taken as no richer than at 1000 K and 1 bar, and all else is at 0 K. With the Fermi level less than 1.02 eV below the conduction-band bottom its energy is below zero, so it would form until it had pushed the Fermi level back."]}, "run_times": {"this_property": ["Our DFT code, r²SCAN single point, 2 runs (5 atoms): 5 s (128 k-points) and 13 s (588 k-points) on 4 vCPUs.", "Our DFT code, HSE06 single point with band energies (5 atoms, 128 k-points, bands at 2 k-points): 11 s on 16 vCPUs (AMD EPYC).", "Our DFT code, r²SCAN single point with band energies (5 atoms, 384 k-points, bands at 4 k-points): 6 s on 4 vCPUs (AMD EPYC).", "Our DFT code, r²SCAN DFPT Γ-point phonons, permittivity and Born charges with their ground state (5 atoms, 250 k-points, further k-points of its own for the field's response): 21 s on 4 vCPUs (AMD EPYC).", "pydefect, finite-size charge corrections, 44 runs: 2 to 4 s each on 4 vCPUs, summing to 1.8 min.", "Its runs, timed or not, include those on the perfect crystal, and any on an element, but not those behind its hull of competing phases."]}}